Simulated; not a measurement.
{"formula": "Cu4ZrTe4", "space_group": "I-42m", "property": "phonon spectrum", "method": {"name": "harmonic phonons by finite displacements in r²SCAN+rVV10", "program": "The DFT code for the forces and phonopy 4.13 for the interpolation, with our own scripts for the force constants and sums", "known_error": "In our tests of r²SCAN on insulators without moments, the highest optical frequency at Γ, without any longitudinal shift, was typically 1.3% from the measured one (91 crystals) and the entropy at 298 K 1.2% (62), with nine in ten within about 6 and 4%, but one soft polar mode was 30% too low."}, "notes": ["The force constants are from frozen waves at 4 distinct wavevectors, on a superlattice that is at least 11 Å across.", "The LO–TO splitting is from Born charges and ε∞ found by perturbation theory with r²SCAN.", "The optical frequencies at Γ are without the shift of the longitudinal modes.", "The sums over the modes are given whether or not the crystal survives to each temperature, and leave out anharmonicity and thermal expansion.", "An instability between the calculated wavevectors could be missed, as could a weak one to a uniform strain.", "The Debye temperature is that of a Debye spectrum with the same mean frequency, and can lie far from the usual one, which rests on the sound waves.", "The dispersion's lines are in the reciprocal axes of the conventional cell, and run from Γ up to the wave that doubles the primitive cell. A point with * is interpolated, which is least sure for the lowest branches, and can make a real mode imaginary. At ζ = 0 the longitudinal modes have their shift for that direction.", "Wavevectors q are in the reciprocal axes of the conventional cell.", "The values leave out spin–orbit coupling.", "The remaining notes are on the crystal's structure and ground state.", "r²SCAN+rVV10 puts Cu's and Ag's filled d levels too high, so such a compound's gap is typically 0.6 to 1.1 eV too narrow, and can close."], "structure": {"cell": {"a": 5.987, "c": 12.25}, "sites": [["Cu", "4c", 0, 0.5, 0], ["Cu", "4e", 0, 0, 0.2343], ["Zr", "2a", 0, 0, 0], ["Te", "8i", 0.2355, 0.2355, 0.3716]], "relaxed_in": "r²SCAN+rVV10", "starting_structure": "a calculated one from the Alexandria database"}, "values": {"has_imaginary_modes": false, "highest_frequency_cm-1": 260, "optical_frequencies_at_gamma_cm-1": [62, 62, 74, 87, 87, 102, 111, 112, 116, 116, 126, 126, 137, 142, 147, 148, 148, 160, 165, 165, 201, 249, 249, 254], "highest_longitudinal_frequency_at_gamma_cm-1": 257, "frequencies_at_zone_boundary_cm-1": {"q = (1/2, 1/2, 0)": [38, 39, 48, 61, 67, 68, 72, 87, 96, 111, 117, 124, 124, 129, 136, 143, 145, 146, 148, 151, 157, 165, 165, 197, 249, 255, 260], "q = (0, 0, 1)": [43, 43, 55, 55, 63, 74, 74, 76, 99, 104, 119, 121, 121, 131, 131, 132, 143, 147, 147, 157, 158, 165, 165, 183, 249, 249, 260], "q = (1/2, 0, 1/2)": [48, 48, 59, 60, 74, 77, 80, 90, 96, 98, 109, 112, 124, 126, 131, 141, 144, 146, 148, 156, 157, 165, 167, 189, 251, 251, 256]}, "dispersion_cm-1": {"(ζ, 0, 0)": {"ζ = 0": [0, 0, 0, 62, 62, 74, 87, 87, 102, 111, 112, 116, 117, 126, 126, 137, 142, 147, 148, 149, 160, 165, 165, 201, 249, 253, 254], "ζ = 1/2*": [46, 51, 59, 65, 67, 75, 84, 90, 95, 100, 105, 115, 122, 127, 130, 141, 145, 146, 148, 156, 157, 165, 167, 190, 250, 252, 256], "ζ = 1": [43, 43, 55, 55, 63, 74, 74, 76, 99, 104, 119, 121, 121, 131, 131, 132, 143, 147, 147, 157, 158, 165, 165, 183, 249, 249, 260]}, "(ζ, ζ, 0)": {"ζ = 0": [0, 0, 0, 62, 62, 74, 87, 87, 102, 111, 112, 116, 117, 126, 126, 137, 142, 147, 148, 149, 160, 165, 165, 201, 249, 253, 254], "ζ = 1/4*": [33, 42, 53, 63, 64, 67, 83, 87, 95, 107, 113, 117, 121, 128, 132, 135, 146, 147, 148, 152, 159, 165, 166, 197, 250, 252, 256], "ζ = 1/2": [38, 39, 48, 61, 67, 68, 72, 87, 96, 111, 117, 124, 124, 129, 136, 143, 145, 146, 148, 151, 157, 165, 165, 197, 249, 255, 260]}, "(0, 0, ζ)": {"ζ = 0": [0, 0, 0, 62, 62, 74, 87, 87, 102, 111, 112, 116, 116, 126, 126, 137, 142, 147, 148, 148, 162, 165, 165, 201, 249, 249, 257], "ζ = 1/2*": [28, 28, 50, 59, 59, 68, 80, 80, 97, 115, 119, 119, 122, 123, 128, 128, 145, 147, 147, 152, 161, 165, 165, 193, 249, 249, 259], "ζ = 1": [43, 43, 55, 55, 63, 74, 74, 76, 99, 104, 119, 121, 121, 131, 131, 132, 143, 147, 147, 157, 158, 165, 165, 183, 249, 249, 260]}}, "density_of_states": {"bin_width_cm-1": 20, "percent_of_modes": [0, 2, 10, 12, 10, 10, 14, 20, 8, 4, 0, 0, 11, 0]}, "mean_frequency_cm-1": 129, "mean_frequency_by_element_cm-1": {"Cu": 123, "Zr": 191, "Te": 119}, "debye_temperature_of_the_mean_frequency_K": 248, "widest_gap_cm-1": 48, "branch_groups": [{"branches": 23, "range_cm-1": [0, 167], "kinetic_energy_percent": {"Cu": 51, "Te": 44}}, {"branches": 1, "range_cm-1": [183, 201], "kinetic_energy_percent": {"Te": 82, "Cu": 17}}, {"branches": 3, "range_cm-1": [249, 260], "kinetic_energy_percent": {"Zr": 57, "Te": 37}}], "zero_point_energy_meV_per_atom": 24.0, "vibrational_free_energy_meV_per_atom": {"50 K": 23, "100 K": 17, "200 K": -8, "298 K": -44, "600 K": -199, "1000 K": -465}, "vibrational_entropy_J_per_K_mol_atoms": {"50 K": 5.9, "100 K": 16.1, "200 K": 30.7, "298 K": 40.1, "600 K": 57.2, "1000 K": 69.9}, "isochoric_heat_capacity_J_per_K_mol_atoms": {"50 K": 10.4, "100 K": 18.6, "200 K": 23.0, "298 K": 24.0, "600 K": 24.7, "1000 K": 24.9}, "isochoric_specific_heat_at_298_K_J_per_g_K": 0.252, "mean_on_site_force_constant_N_per_m": {"Cu": 63, "Zr": 227, "Te": 135}, "rms_displacement_along_one_axis_at_298_K_Å": {"Cu": 0.117, "Zr": 0.08, "Te": 0.099}, "rms_displacement_along_one_axis_at_0_K_Å": {"Cu": 0.051, "Zr": 0.036, "Te": 0.038}, "rms_displacement_by_axis_at_298_K_Å": {"Cu": {"c": 0.113, "perpendicular to c": 0.119}, "Zr": {"c": 0.077, "perpendicular to c": 0.081}, "Te": {"c": 0.098, "perpendicular to c": 0.099}}}, "ground_state": {"method": "r²SCAN+rVV10", "program": "dft", "energy_above_hull_meV_per_atom": 58, "magnetic_order": "none"}, "notes_on_the_results": {"notes": ["The zone's boundary is listed only where a wave doubles the cell. The softest mode there has 66% of its kinetic energy on Te and 34% on Cu."]}, "run_times": {"this_property": ["r²SCAN+rVV10 single point (9 atoms, 128 k-points): 17 s on 4 vCPUs (AMD EPYC).", "r²SCAN+rVV10 single point, 39 runs: from 10 s (9 atoms, 128 k-points) to 28 s (18 atoms, 64 k-points) on 16 vCPUs (AMD EPYC), summing to 13 min.", "r²SCAN DFPT permittivity and Born charges with their ground state (9 atoms, 75 k-points, further k-points of its own for the field's response): 49 s on 4 vCPUs (Intel Xeon 6975P-C).", "phonopy, phonon spectrum and thermal properties from given force constants (9 atoms): 2 s on 4 vCPUs (AMD EPYC).", "phonopy, phonon density of states from given force constants (9 atoms): 2 s on 4 vCPUs (AMD EPYC).", "phonopy, phonon dispersion from given force constants (9 atoms): 1 s on 4 vCPUs (AMD EPYC).", "Together these used 3.6 vCPU-hours."]}}